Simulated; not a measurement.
{"formula": "Sr2Mg17", "space_group": "P6_3/mmc", "property": "surface energy and work function", "of": {"face": "(1 0 -1 0)", "terminations": ["2 Mg, with Sr2Mg2 at 0.35 Å beneath it as cut", "4 Mg, with SrMg6 at 1.51 Å beneath it as cut"]}, "method": {"name": "r²SCAN on a slab", "program": "dft", "known_error": "In our r²SCAN tests, work functions were 0.2 eV too low on average and up to 0.7 (37 faces of 16 crystals), and five elements' mean surface energies within 21% of measurement; compounds' are untested."}, "notes": ["The surface stress is rough: in our test on one face of a metal, it went from 0.8 to 1.9 N/m with the mesh and the thickness.", "The cut breaks 22.3 Mg–Mg (3.04 to 3.46 Å) and 18.6 Sr–Mg (3.67 to 4.09 Å) bonds per nm², for the two new faces together.", "The slab's two sides differ, so its energy and stress are their means, and any pair of numbers is in the order of the terminations.", "The slab is bare and stoichiometric. A learned potential (PET-OMat) chose its cut and starting positions, from which r²SCAN relaxed it, with its middle held. A reconstruction may have been missed, and no other thickness was tried."], "structure": {"cell": {"a": 10.482, "c": 10.283}, "sites": [["Sr", "2b", 0, 0, 0.25], ["Sr", "2c", "1/3", "2/3", 0.25], ["Mg", "4f", "1/3", "2/3", 0.6026], ["Mg", "6g", 0.5, 0, 0], ["Mg", "12j", 0.3683, 0.0389, 0.25], ["Mg", "12k", 0.1656, 0.3312, 0.0201]], "relaxed_in": "r²SCAN", "starting_structure": "a measured one from the Crystallography Open Database", "slab": {"atoms": 76, "thickness_A": 18.2, "surface_cell": {"a": 10.28, "b": 10.48, "gamma": 90.0}}}, "values": {"mean_surface_energy_J_per_m2": 0.76, "work_function_eV": [3.05, 3.52], "mean_tensile_surface_stress_averaged_over_directions_N_per_m": 0.3, "outer_atoms_move_out_from_slab_middle_A": [{"Mg": -0.34}, {"Mg": -0.12}]}, "ground_state": {"method": "r²SCAN", "program": "dft", "energy_above_hull_meV_per_atom": 0, "magnetic_order": "none"}, "notes_on_the_results": {"notes": ["Another cut of this face gives 0.78 J/m², as the mean of its two sides.", "Another cut of this face gives 0.8 J/m²."]}, "run_times": {"this_property": ["The learned potential PET-OMat, first guess at the structure, which DFT may not use (38 atoms): 11 s on 4 vCPUs (AMD EPYC).", "The learned potential PET-OMat, screening and relaxations of candidate slabs, 4 runs: from 93 s (at most 112 atoms, 1 face) to 5.6 min (at most 200 atoms, 8 faces) on 16 vCPUs (AMD EPYC), summing to 12 min.", "r²SCAN relaxation in a fixed cell, 7 runs (16 k-points, cell with vacuum, 4 steps): from 28 s (38 atoms) to 2.2 min (76 atoms) on 16 vCPUs (AMD EPYC), summing to 10 min.", "r²SCAN single point, 10 runs: from 31 s (38 atoms, 36 k-points, cell with vacuum) to 2.2 min (38 atoms, 360 k-points) on 16 vCPUs (AMD EPYC), summing to 15 min.", "Together these used 10 vCPU-hours.", "These runs were for 7 cuts of its faces together."]}}